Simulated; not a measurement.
{"formula": "Cu3Zn", "space_group": "Pmmn", "property": "plasma frequency and Fermi velocity", "method": {"name": "r²SCAN", "program": "The DFT code and BoltzTraP2 26.3.1", "known_error": "In our tests on 28 metals, its plasma frequencies missed the measured ones by 13% in the median and were mostly too high, most of all in the magnets Fe and FeSn, at 1.7 and 2.6 times the measured."}, "notes": ["BoltzTraP2 interpolated the bands from 2409 irreducible k-points. The sums over the Fermi surface are at 300 K, without spin–orbit coupling. The plasma frequency is Drude's, unscreened. All electrons are taken to have one mean free path λ, which isn't calculated. Correlations that make electrons heavier are left out."], "structure": {"origin_choice": 2, "cell": {"a": 4.191, "b": 5.126, "c": 4.427}, "sites": [["Cu", "2a", 0.25, 0.25, 0.1712], ["Cu", "4e", 0.25, 0, 0.6666], ["Zn", "2b", 0.25, 0.75, 0.1672]], "relaxed_in": "r²SCAN", "starting_structure": "a calculated one from the Alexandria database"}, "values": {"plasma_frequency_eV": 8.49, "rms_fermi_velocity_1e5_m_per_s": 11.3, "resistivity_times_mean_free_path_1e-16_ohm_m2": 7.94, "lowest_plasma_frequency_eV": 7.72, "highest_plasma_frequency_eV": 9.41, "resistivity_times_mean_free_path_along_best_axis_1e-16_ohm_m2": 6.54, "resistivity_times_mean_free_path_along_worst_axis_1e-16_ohm_m2": 9.39}, "ground_state": {"method": "r²SCAN", "program": "dft", "energy_above_hull_meV_per_atom": 0, "magnetic_order": "none"}, "notes_on_the_results": {"notes": ["The plasma frequency is 9.41 eV along a, 8.26 along c and 7.72 along b, with a root mean square of 8.49. On their own k-mesh, these sums have 0.26 states per eV and atom at the Fermi level.", "The resistivity times λ is 6.54 × 10⁻¹⁶ Ω m² along a, 8.43 along c and 9.39 along b, with a harmonic mean of 7.94."]}, "run_times": {"this_property": ["r²SCAN single point with band energies (8 atoms, 490 k-points, bands at 144 k-points): 40 s on 4 vCPUs (Intel Xeon).", "r²SCAN single point with band energies, 8 runs (8 atoms, 490 k-points): from 9 s (bands at 360 k-points) to 19 s (bands at 803 k-points) on 16 vCPUs, summing to 1.9 min.", "BoltzTraP2, band interpolation and Boltzmann transport, 4 runs (8 atoms, 6 bands): from 16 s (144 irreducible k-points) to 42 s (2,409 irreducible k-points) on 4 vCPUs (AMD EPYC), summing to 93 s.", "Together these used 40 vCPU-minutes."]}}